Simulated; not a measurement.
{"formula": "Al", "space_group": "Fm-3m", "property": "the elastic constants, and the bulk, shear and Young's moduli", "method": {"name": "small strains, starting from the crystal as relaxed in r²SCAN+D3", "program": "our DFT code", "run_in": "r²SCAN+D3", "as_run": ["Our DFT code strained the relaxed crystal, in r²SCAN+D3."], "in_general": "The cell is strained slightly along each independent direction, its atoms are relaxed, and the elastic constants are read from the stresses, in the ground state's own method and magnetic order. The moduli are Hill's means for a dense polycrystal at 0 K. They say how a perfect crystal gives at first, and nothing of when it yields or breaks. Our DFT code, VASP or ABINIT gives the forces and stresses, and our own scripts fit the constants to them. Outside our DFT code they also relax the atoms, and they correct VASP's stress for its cutoff."}, "notes": ["Our DFT code strained the relaxed crystal, in r²SCAN+D3."], "values": {"bulk_modulus_in_GPa": 98, "shear_modulus_in_GPa": 48, "Young's_modulus_in_GPa": 123}, "structure": {"cell": {"a": 3.967}, "sites": [["Al", "4a", 0, 0, 0]], "relaxed_in": "r²SCAN+D3", "starting_structure": "a measured one from the Crystallography Open Database"}, "notes_on_the_results": {"notes": ["Elastic constants in GPa (atoms relaxed under strains of about 2%): C₁₁ = 153, C₁₂ = 70.5, C₄₄ = 52.4.", "A polycrystal, by Hill's mean: bulk modulus 98.1 GPa, shear modulus 47.6 GPa, Young's modulus 123 GPa, Poisson's ratio 0.29."]}, "run_times": {"this_calculation": ["Our DFT code, r²SCAN+D3 relaxation in a fixed cell for the elastic constants, 2 runs (1 atom, 29×29×29 k-mesh, 1 step): 4 to 5 s each on 16 vCPUs (AMD EPYC)."]}}